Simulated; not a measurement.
{"formula": "KLiCa2Cl6", "space_group": "R3", "property": "refractive index and optical absorption", "method": {"name": "r²SCAN+rVV10 by independent particles, moved to HSE06's gap, without excitons, local fields, phonons or spin–orbit coupling", "program": "dft", "known_error": "In our tests on 54 crystals with direct gaps over 1.2 eV, it missed the refractive index measured below the gap by 3% on average, while Abbe numbers were about a quarter too high, and absorption near the edge was often only half the measured."}, "notes": ["The onsets rest on HSE06's gap, which is too narrow in such halides, and leave out excitons, which lower a real edge and so take back part of that error. In our tests on five, that gap lay from 1.5 eV under the measured edge of absorption to 0.3 above it.", "The remaining notes are on the crystal's structure and ground state.", "The gap of a halide in r²SCAN+rVV10 is typically 25 to 35% too narrow, by our tests."], "values": {"refractive_index_at_long_wavelengths": 1.64, "electronic_permittivity": 2.69, "refractive_index_at_589_nm": 1.66, "birefringence_at_long_wavelengths": 0.005, "birefringence_at_589_nm": 0.005, "abbe_number": 47, "onset_of_direct_absorption_at_1_per_μm_eV": 7.06, "onset_above_band_gap_eV": 0.04, "onset_of_direct_absorption_at_10_per_μm_eV": 7.52, "direct_absorption_at_589_nm_per_μm": 0, "efficiency_of_an_ideal_solar_cell_0.5_μm_thick_by_direct_absorption_percent": 0.0}, "structure": {"cell": {"a": 6.998, "c": 18.657}, "sites": [["K", "3a", 0, 0, 0], ["Li", "3a", 0, 0, 0.4752], ["Ca", "3a", 0, 0, 0.2809], ["Ca", "3a", 0, 0, 0.7925], ["Cl", "9b", -0.0023, 0.3218, 0.8772], ["Cl", "9b", 0.0243, 0.6104, 0.0492]], "relaxed_in": "r²SCAN+rVV10", "starting_structure": "a calculated one from the Alexandria database"}, "ground_state": {"method": "r²SCAN+rVV10", "program": "dft", "energy_above_hull_meV_per_atom": 52, "magnetic_order": "none"}, "notes_on_the_results": {"notes": ["Every transition is moved up by 0.74 eV, which makes the least direct gap 7.02 eV, as in HSE06. That is also its band gap.", "The transition across r²SCAN+rVV10's least direct gap, at Γ, is allowed: its Kane energy 2|p|²/m is 5.39 eV, as a mean over polarisations (4.8 across c and 6.5 along c). That is summed over the 3 transitions within about 0.03 eV of the lowest.", "The polarisations' onsets lie close together: their spread, from where one reaches 1 per μm to where all do, is 0.02 eV.", "Up to 14 eV, the mean ε₂, smoothed by 0.1 eV, has peaks of 4.2 at 8.3 eV, 3.8 at 9.6 eV and 2.8 at 12.1 eV."]}, "run_times": {"this_property": ["HSE06 single point with band energies (10 atoms, 25 k-points, bands at 4 k-points): 25 s on 16 vCPUs (Intel Xeon).", "r²SCAN+rVV10 single point with independent-particle optics (10 atoms, 4×4×4 k-mesh, 99 bands, k·p interpolation between the k-points): 59 s on 4 vCPUs (Intel Xeon).", "r²SCAN+rVV10 single point with independent-particle optics (10 atoms, 4×4×4 k-mesh, 1 k-point for the optics, 41 empty bands): 53 s on 4 vCPUs (Intel Xeon).", "Together these used 14 vCPU-minutes."]}}